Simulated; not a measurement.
{"formula": "C2H6NO4RbS2", "space_group": "P2_1/c", "property": "orbital make-up of the electronic states", "method": {"name": "r²SCAN+rVV10, with Löwdin's projections of the states", "program": "our DFT code", "known_error": "In our tests on 61 crystals, our DFT code and VASP agreed within 0.05 eV on a centre and 1 point on a share nine times in ten, but another choice of orbitals often changes a share by 10 to 60% of itself, and typically moves a centre by 0.1 eV, or by 0.3 for an early metal's d and 0.7 for a metal's p."}, "notes": ["Our DFT code projects the states on free atoms' orbitals, made orthogonal by Löwdin's method, and our own script averages over energy, so counts and shares are approximate.", "A shell's centre is the mean energy of the middle 80% of its filled states, over all its element's atoms, and its marks are the means around their 10% and 90% points. Its count includes its share of the bonds, so a formally empty shell has one too.", "What a shell has below the lowest energy that is counted, as in the 2s bands of N, O and F, is left out, so its count can be short.", "Energies are from the valence-band top, and states are counted down to −12 eV, or −17 for Rb 4p. A shell may have gaps between its marks, so its centre is a mean and needn't be a level. Weight in a distant band can pull a mark far out, and the centre too.", "The shares of the highest filled and the lowest empty state are means over any states that are degenerate with them. Those within 0.3 eV can differ, since a flatter band nearby can outweigh that state.", "These states are calculated without spin–orbit coupling, which would split Rb 4p.", "The remaining notes are on the crystal's structure and ground state.", "The gap in r²SCAN+rVV10 is typically 20 to 30% too narrow, by our tests."], "caution": "Some of these results are doubtful; see the notes after them.", "structure": {"cell": {"a": 7.691, "b": 8.441, "c": 12.204, "beta": 107.55}, "sites": [["Rb", "4e", 0.0694, 0.0283, 0.2935], ["C", "4e", 0.3036, 0.5812, 0.5218], ["C", "4e", 0.4104, 0.1534, 0.6081], ["O", "4e", 0.0083, 0.7262, 0.4055], ["O", "4e", 0.0641, 0.6921, 0.6132], ["O", "4e", 0.3205, 0.5441, 0.247], ["O", "4e", 0.4414, 0.1251, 0.3362], ["N", "4e", 0.2341, 0.6028, 0.0319], ["H", "4e", 0.2324, 0.0321, 0.0125], ["H", "4e", 0.2835, 0.2153, 0.6017], ["H", "4e", 0.3546, 0.6011, 0.4488], ["H", "4e", 0.4137, 0.5867, 0.6026], ["H", "4e", 0.4412, 0.1538, 0.5266], ["H", "4e", 0.5214, 0.2048, 0.6767], ["S", "4e", 0.1398, 0.7286, 0.5199], ["S", "4e", 0.3849, 0.5439, 0.1463]], "relaxed_in": "r²SCAN+rVV10", "starting_structure": "a measured one from the Crystallography Open Database"}, "values": {"filled_shells": {"Rb 4p": {"electrons_per_atom": 6.0, "centre_eV": -8.3, "lower_mark_eV": -8.6, "upper_mark_eV": -7.4}, "C 2p": {"electrons_per_atom": 3.4, "centre_eV": -4.44, "lower_mark_eV": -6.6, "upper_mark_eV": -1.6}, "O 2p": {"electrons_per_atom": 4.9, "centre_eV": -2.72, "lower_mark_eV": -6.4, "upper_mark_eV": -0.8}, "N 2p": {"electrons_per_atom": 4.1, "centre_eV": -2.47, "lower_mark_eV": -9.1, "upper_mark_eV": -0.1}, "H 1s": {"electrons_per_atom": 0.6, "centre_eV": -4.95, "lower_mark_eV": -8.6, "upper_mark_eV": -2.9}, "S 3p": {"electrons_per_atom": 1.5, "centre_eV": -6.29, "lower_mark_eV": -9.6, "upper_mark_eV": -4.0}}, "shares_within_0.3_eV_of_the_valence_band_top_percent": {"O 2p": 48, "N 2p": 48, "C 2p": 1, "H 1s": 1, "S 3p": 1, "the rest": 2}, "shares_within_0.3_eV_of_the_conduction_band_bottom_percent": {"H 1s": 10, "S 3p": 6, "O 2p": 3, "C 2p": 2, "N 2p": 1, "the rest": 78}, "shares_of_the_highest_filled_state_percent": {"N 2p": 49, "O 2p": 45, "C 2p": 2, "H 1s": 1, "S 3p": 1, "the rest": 2}, "shares_of_the_lowest_empty_state_percent": {"H 1s": 10, "S 3p": 4, "O 2p": 2, "C 2p": 1, "the rest": 83}}, "ground_state": {"method": "r²SCAN+rVV10", "program": "our DFT code", "energy_above_hull_meV_per_atom": 210, "magnetic_order": "none"}, "notes_on_the_results": {"notes": ["The highest energy at which Rb 4p holds most of the states is −7.99 eV, with no empty range between that and the next filled states.", "The rest of the states lies in shells that aren't named, such as most elements' outer s, or in no orbital, as between the atoms. At the conduction-band bottom it is so large that the named shells are a poor description. Most metals' empty p shells aren't projected on, so their neighbours' counts and shares take in part of that weight."]}, "run_times": {"this_property": ["Our DFT code, r²SCAN+rVV10 single point with density of states (64 atoms, 36 k-points, 280-point k-mesh for the density of states): 1.9 min on 16 vCPUs (AMD EPYC)."]}}